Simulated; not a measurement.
{"formula": "Ti1.5V0.5GaC", "space_group": "P6_3/mmc", "property": "random alloy", "of": {"alloy": "(Ti1-xVx)2GaC", "x": 0.25}, "method": {"name": "r²SCAN on a special quasirandom cell of 64 atoms, at 0 K and without the entropy of mixing", "program": "The DFT code, and icet 4.0 for the arrangement", "known_error": "We have no test on such alloys, and in our tests on eight alloys of two metals, the mixing energy missed the measured or fitted one by 17 meV per atom on average, and by 48 in Cu–Au."}, "notes": ["Neither end member was found to have moments, and the cell was calculated without spin.", "The distances are means over each shared site's 3 nearest atoms.", "The formation energy is relative to ω-Ti (lower in r²SCAN than its usual form), bcc V, α-Ga and graphite.", "Our list of phases has no other structure of this formula, so none was compared."], "values": {"mixing_energy_meV_per_atom": -2.1, "interaction_parameter_eV_per_shared_site": -0.022, "formation_energy_eV_per_atom": -0.788, "density_g_per_cm3": 5.67, "volume_Å3_per_atom": 13.1, "volume_above_vegards_law_percent": -0.3, "mean_nearest_neighbour_distances_Å": {"Ti–C": 2.1, "V–C": 2.03}}, "structure": {"cell": {"a": 3.033, "c": 13.155}, "sites": [[{"Ti": 0.75, "V": 0.25}, "4f", "1/3", "2/3", 0.5858], ["Ga", "2c", "1/3", "2/3", 0.25], ["C", "2a", 0, 0, 0]], "relaxed_in": "r²SCAN", "starting_structure": "one between the relaxed Ti2GaC and V2GaC, both begun in the structure of Ti2GaC, which is a calculated one from the Materials Project"}, "ground_state": {"method": "r²SCAN", "program": "dft", "energy_above_hull_meV_per_atom": 0}, "notes_on_the_results": {"notes": ["The mixing energy takes the end members on the cell's own k-points, and would be −1.9 meV per atom with them on their usual meshes. In our tests on small cells of metals, the k-points left errors of up to 4 meV per atom in the mixing energy.", "The structure is the supercell's average, in Ti2GaC's symmetry, and the atoms lie up to 0.13 Å from its sites. A learned potential took the relaxation's first steps, and DFT finished it."]}, "run_times": {"this_property": ["r²SCAN single point, 14 runs (8 atoms): from 5 s (432 k-points, light settings) to 15 s (432 k-points, spin-polarised, light settings) on 4 vCPUs, summing to 2.3 min.", "r²SCAN single point, 5 runs: from 8 s (16 atoms, 216 k-points, spin-polarised, light settings) to 3.5 min (64 atoms, 120 k-points) on 16 vCPUs (AMD EPYC), summing to 4.5 min.", "r²SCAN relaxation, 2 runs (8 atoms, 6 steps): 11 s (507 k-points) and 17 s (432 k-points) on 4 vCPUs.", "r²SCAN relaxation, 2 runs (4 steps): 10 s (8 atoms, 1,156 k-points) and 2.8 min (64 atoms, 60 k-points) on 16 vCPUs (AMD EPYC).", "r²SCAN single point with band energies, 2 runs (8 atoms): 13 s (507 k-points, bands at 164 k-points) and 14 s (588 k-points, bands at 216 k-points) on 4 vCPUs.", "The learned potential PET-OMat, first guess at the structure, which DFT may not use (8 atoms): 11 s on 4 vCPUs (AMD EPYC).", "The learned potential PET-MAD, relaxations of the shaken end members, with the choice of their supercell (64 atoms): 42 s on 4 vCPUs (AMD EPYC).", "icet and the learned potential PET-MAD, search for a special quasirandom structure, and its relaxation to start DFT from (64 atoms): 43 s on 4 vCPUs (AMD EPYC).", "Together these used 2.3 vCPU-hours.", "Its runs, timed or not, include those on its pure end members."]}}